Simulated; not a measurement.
{"material": "HfSn on ZnSe(001)", "family": "metallic compounds on III–V and II–VI semiconductors", "design": {"semiconductor": "ZnSe", "face": "(001)", "contact": "HfSn"}, "name": "HfSn on ZnSe(001)", "semiconductor": "ZnSe", "semiconductor_face": "(001)", "contact": "HfSn", "contact_structure": "relaxed from COD 2310242", "contact_space_group": "P2_13", "spin": "none, so any magnetic order is left out", "terminating_element": null, "segregated_element": null, "method": "Periodic cells of alternating semiconductor and contact, each with two interfaces and its own orientation of the contact, which takes the strain. The learned potential PET-MAD chose each cell's endings and arrangement. Our DFT code then relaxed all but the semiconductor's middle in r²SCAN (PAW, 480 eV). A barrier joins r²SCAN's Fermi level to the bulk's HSE06 band edges through the electrostatic potential in that middle, with spin–orbit coupling in the valence edge. It and the interface energy are means of the cell's two interfaces. The interface energy is against the bulk semiconductor and the strained contact, whose strain energy is the learned potential's, at the chemical potentials given, which are in the middle of any range that is left free, and against the pure element for any added atoms. That with no reservoir has each cell at the potentials that favour it least, of those that the two crystals allow. A relaxation has settled once its forces are under 0.12 eV/Å and the next step promises under 0.03 eV, or once they are under 0.35 eV/Å and two steps have gained under 0.03 eV.", "check_against_measurements": {"summary": "This method failed its comparison with measurements on such contacts. Against 47 published barriers of cleanly laid contacts on III–V crystals, nearly all pure metals and two on an antimony-covered face, it was 0.30 eV off (root mean square), and 0.19 eV too low on average. The difference between two contacts on one crystal was 0.22 eV off, which is worse than the 0.17 eV of predicting none, though the difference between two semiconductors under one metal did beat that. These compounds, the ordered alloys and interface energies are unchecked. So these values are this method's, and aren't known to be a real contact's.", "properties": {}}, "notes": ["every interface is clean and at 0 K; the search lets the outer 3 to 4 Å of each crystal mix, which for a reactive metal can take up most or all of the contact, as that may be only 11 Å thick", "the search is short and can miss the lowest arrangement, and the barriers have no image lowering or band bending", "the k-mesh is shifted to leave out the zone's centre, so states at a band's very edge aren't sampled; a negative barrier means that the Fermi level lies in the band, and its size is rough", "VASP supplied the band edges' small steps from the k-mesh to the true extrema, and the spin–orbit shift", "the comparison with measurements above has no II–VI crystal; in a separate one, electron barriers on ZnS, ZnTe and CdTe were nearly 0.4 eV too low"], "caution": "Some of these results are doubtful; see the notes after them.", "electron_barrier_eV": 0.72, "hole_barrier_eV": 1.57, "hse06_band_gap_eV": 2.29, "interface_energy_J_per_m2": 0.01, "interface_energy_with_no_reservoir_J_per_m2": 0.63, "values_are": "means over the cells", "cells_without_a_result": 0, "barrier_standard_error_eV": 0.15, "barrier_standard_error_is": "from these cells' scatter", "chemical_potentials_against_the_elements_eV": {"Zn": -0.85, "Se": -0.85, "Hf": -0.36, "Sn": -0.36}, "cells": [{"contact_face": "(100)", "contact_strains_percent": [0.4, 0.4], "area_angstrom2": 64.2, "formula": "Hf22Se38Sn18Zn32", "electron_barrier_eV": 0.57, "hole_barrier_eV": 1.72, "interface_energy_J_per_m2": -0.11, "k_mesh": [4, 4, 1], "largest_force_eV_per_angstrom": 0.036, "relaxation_settled": true, "thickest_mixed_layer_angstrom": 2.0, "contact_atoms": 40, "contact_atoms_over_3.6_angstrom_from_the_semiconductors": 26, "structure_from_the_learned_potential": {"lattice_angstrom": [[8.015, 0.0, 0.0], [0.0, 8.015, 0.0], [-2.893, 2.881, 38.541]], "species": ["Sn", "Sn", "Hf", "Hf", "Sn", "Hf", "Hf", "Sn", "Hf", "Hf", "Se", "Sn", "Hf", "Se", "Se", "Se", "Se", "Zn", "Zn", "Zn", "Zn", "Se", "Se", "Se", "Se", "Zn", "Zn", "Zn", "Zn", "Se", "Se", "Se", "Se", "Zn", "Zn", "Zn", "Zn", "Se", "Se", "Se", "Se", "Zn", "Zn", "Zn", "Zn", "Se", "Se", "Se", "Se", "Zn", "Zn", "Zn", "Zn", "Se", "Se", "Se", "Se", "Zn", "Zn", "Zn", "Zn", "Se", "Se", "Se", "Se", "Zn", "Zn", "Zn", "Zn", "Se", "Se", "Se", "Se", "Zn", "Zn", "Zn", "Zn", "Se", "Se", "Se", "Se", "Hf", "Sn", "Se", "Hf", "Hf", "Sn", "Hf", "Hf", "Sn", "Hf", "Hf", "Sn", "Sn", "Sn", "Sn", "Hf", "Hf", "Hf", "Hf", "Sn", "Sn", "Sn", "Sn", "Hf", "Hf", "Hf", "Hf", "Sn", "Sn"], "cartesian_positions_angstrom": [[6.486, 2.498, -16.386], [2.514, 6.57, -16.363], [1.29, 3.786, -16.018], [5.302, 7.754, -15.923], [6.448, 4.524, -14.312], [4.371, 2.585, -14.114], [0.485, 6.503, -14.105], [2.526, 0.387, -13.956], [3.825, 5.703, -13.876], [7.942, 1.838, -13.851], [1.916, 3.918, -13.458], [5.895, 7.994, -13.185], [5.993, 4.091, -11.452], [0.013, 5.934, -11.39], [4.127, 2.148, -11.33], [7.93, 2.163, -11.183], [4.0, 5.813, -11.178], [5.999, 7.207, -10.724], [2.05, 2.163, -9.942], [1.916, 5.965, -9.818], [5.996, 1.885, -9.6], [6.02, 4.102, -8.624], [2.008, 0.062, -8.593], [6.003, 7.88, -8.405], [2.006, 4.021, -8.407], [4.062, 4.024, -7.098], [7.971, 3.999, -7.088], [0.072, -0.0, -7.077], [3.93, 8.011, -7.065], [4.007, 6.01, -5.671], [4.016, 2.014, -5.688], [0.001, 6.007, -5.681], [-0.009, 2.001, -5.68], [6.011, 2.004, -4.25], [6.011, 6.011, -4.25], [2.004, 2.004, -4.25], [2.004, 6.011, -4.25], [6.011, 4.007, -2.834], [6.011, 8.014, -2.834], [2.004, 4.007, -2.834], [2.004, 8.014, -2.834], [0.0, 8.014, -1.417], [0.0, 4.007, -1.417], [4.007, 8.014, -1.417], [4.007, 4.007, -1.417], [0.0, 2.004, 0.0], [0.0, 6.011, 0.0], [4.007, 2.004, 0.0], [4.007, 6.011, 0.0], [2.004, 6.011, 1.417], [2.004, 2.004, 1.417], [6.011, 6.011, 1.417], [6.011, 2.004, 1.417], [2.004, 8.014, 2.834], [2.004, 4.007, 2.834], [6.011, 8.014, 2.834], [6.011, 4.007, 2.834], [4.007, 4.007, 4.25], [4.007, 8.014, 4.25], [0.0, 4.007, 4.25], [0.0, 0.0, 4.25], [4.003, 6.012, 5.68], [4.004, 2.003, 5.671], [-0.006, 6.001, 5.679], [0.007, 2.013, 5.688], [6.005, 1.927, 7.066], [6.009, 6.081, 7.075], [1.994, 5.963, 7.087], [2.017, 2.057, 7.098], [2.014, -0.002, 8.405], [5.875, 4.0, 8.408], [6.07, 0.002, 8.592], [2.1, 4.015, 8.625], [7.898, 3.993, 9.596], [3.957, 7.932, 9.814], [0.156, 0.04, 9.94], [5.196, 4.007, 10.721], [3.814, 1.997, 11.174], [0.154, 5.92, 11.184], [0.138, 2.122, 11.319], [3.919, 6.025, 11.385], [2.081, 3.982, 11.465], [5.974, 3.89, 13.187], [1.908, 7.927, 13.446], [7.843, 5.928, 13.853], [3.691, 1.819, 13.869], [6.399, 0.515, 13.957], [4.487, 6.498, 14.093], [0.572, 2.368, 14.099], [2.515, 4.442, 14.322], [5.737, 3.298, 15.921], [1.773, 7.297, 16.006], [4.558, 0.5, 16.35], [0.483, 4.477, 16.395], [-0.027, 1.421, 16.921], [4.027, 5.432, 16.998], [6.753, 6.659, 16.89], [2.738, 2.644, 16.945], [5.673, 1.639, 18.786], [1.663, 5.627, 18.816], [6.669, 4.433, 18.894], [2.66, 0.403, 18.849], [3.536, 3.539, 19.688], [7.536, 7.571, 19.661], [0.738, 2.548, 19.716], [4.746, 6.563, 19.741], [5.778, 3.631, 21.669], [1.762, 7.632, 21.599], [0.539, 4.869, 21.596], [4.545, 0.911, 21.54]]}, "structure_relaxed_in_r2scan": {"lattice_angstrom": [[8.015, 0.0, 0.0], [0.0, 8.015, 0.0], [-2.849, 2.859, 38.617]], "species": ["Sn", "Sn", "Hf", "Hf", "Sn", "Hf", "Hf", "Sn", "Hf", "Hf", "Se", "Sn", "Hf", "Se", "Se", "Se", "Se", "Zn", "Zn", "Zn", "Zn", "Se", "Se", "Se", "Se", "Zn", "Zn", "Zn", "Zn", "Se", "Se", "Se", "Se", "Zn", "Zn", "Zn", "Zn", "Se", "Se", "Se", "Se", "Zn", "Zn", "Zn", "Zn", "Se", "Se", "Se", "Se", "Zn", "Zn", "Zn", "Zn", "Se", "Se", "Se", "Se", "Zn", "Zn", "Zn", "Zn", "Se", "Se", "Se", "Se", "Zn", "Zn", "Zn", "Zn", "Se", "Se", "Se", "Se", "Zn", "Zn", "Zn", "Zn", "Se", "Se", "Se", "Se", "Hf", "Sn", "Se", "Hf", "Hf", "Sn", "Hf", "Hf", "Sn", "Hf", "Hf", "Sn", "Sn", "Sn", "Sn", "Hf", "Hf", "Hf", "Hf", "Sn", "Sn", "Sn", "Sn", "Hf", "Hf", "Hf", "Hf", "Sn", "Sn"], "cartesian_positions_angstrom": [[6.493, 2.511, -16.436], [2.483, 6.578, -16.382], [1.344, 3.762, -16.112], [5.287, 7.738, -15.967], [6.339, 4.506, -14.35], [4.33, 2.508, -14.095], [0.434, 6.401, -14.074], [2.401, 0.363, -13.976], [3.817, 5.76, -13.864], [7.962, 1.964, -13.855], [1.924, 3.937, -13.494], [5.963, 8.038, -13.245], [6.028, 4.082, -11.502], [0.03, 5.905, -11.342], [4.141, 2.13, -11.308], [7.95, 2.157, -11.159], [4.014, 5.788, -11.173], [6.006, 7.237, -10.801], [2.069, 2.189, -9.949], [1.944, 5.976, -9.814], [6.014, 1.887, -9.569], [6.023, 4.096, -8.582], [2.017, 0.073, -8.577], [6.009, 7.849, -8.426], [2.015, 4.03, -8.386], [4.077, 4.018, -7.092], [7.966, 3.99, -7.09], [0.069, -0.006, -7.094], [3.947, 8.007, -7.08], [4.008, 6.011, -5.658], [4.016, 2.005, -5.675], [0.003, 6.005, -5.67], [-0.006, 1.991, -5.669], [6.011, 2.004, -4.25], [6.011, 6.011, -4.25], [2.004, 2.004, -4.25], [2.004, 6.011, -4.25], [6.011, 4.007, -2.834], [6.011, 8.014, -2.834], [2.004, 4.007, -2.834], [2.004, 8.014, -2.834], [0.0, 8.014, -1.417], [0.0, 4.007, -1.417], [4.007, 8.014, -1.417], [4.007, 4.007, -1.417], [0.0, 2.004, 0.0], [0.0, 6.011, 0.0], [4.007, 2.004, 0.0], [4.007, 6.011, 0.0], [2.004, 6.011, 1.417], [2.004, 2.004, 1.417], [6.011, 6.011, 1.417], [6.011, 2.004, 1.417], [2.004, 8.014, 2.834], [2.004, 4.007, 2.834], [6.011, 8.014, 2.834], [6.011, 4.007, 2.834], [4.007, 4.007, 4.25], [4.007, 8.014, 4.25], [0.0, 4.007, 4.25], [0.0, 0.0, 4.25], [4.002, 6.013, 5.667], [4.008, 2.005, 5.655], [-0.012, 6.004, 5.667], [0.001, 2.012, 5.673], [6.003, 1.94, 7.076], [6.005, 6.078, 7.089], [1.987, 5.958, 7.085], [2.014, 2.07, 7.088], [2.027, 0.006, 8.377], [5.844, 4.003, 8.418], [6.084, 0.01, 8.571], [2.093, 4.016, 8.575], [7.898, 4.006, 9.557], [3.971, 7.952, 9.805], [0.187, 0.058, 9.938], [5.227, 4.002, 10.79], [3.784, 2.007, 11.159], [0.147, 5.94, 11.146], [0.121, 2.131, 11.291], [3.892, 6.036, 11.331], [2.073, 4.02, 11.496], [6.028, 3.96, 13.234], [1.926, 7.935, 13.479], [7.979, 5.942, 13.843], [3.752, 1.812, 13.846], [6.37, 0.384, 13.958], [4.387, 6.439, 14.064], [0.493, 2.333, 14.067], [2.498, 4.328, 14.35], [5.721, 3.297, 15.962], [1.749, 7.355, 16.095], [4.571, 0.481, 16.362], [0.497, 4.489, 16.433], [-0.058, 1.465, 16.937], [3.979, 5.446, 16.985], [6.756, 6.662, 16.928], [2.757, 2.625, 16.956], [5.668, 1.637, 18.821], [1.654, 5.633, 18.881], [6.668, 4.411, 18.884], [2.69, 0.389, 18.888], [3.537, 3.514, 19.732], [7.556, 7.587, 19.71], [0.754, 2.52, 19.749], [4.792, 6.54, 19.747], [5.814, 3.615, 21.673], [1.773, 7.618, 21.66], [0.611, 4.81, 21.653], [4.588, 0.845, 21.623]]}}, {"contact_face": "(100)", "contact_strains_percent": [0.4, 0.4], "area_angstrom2": 64.2, "formula": "Hf24Se36Sn24Zn32", "electron_barrier_eV": 0.86, "hole_barrier_eV": 1.43, "interface_energy_J_per_m2": 0.13, "k_mesh": [4, 4, 1], "largest_force_eV_per_angstrom": 0.108, "relaxation_settled": true, "thickest_mixed_layer_angstrom": 0.0, "contact_atoms": 48, "contact_atoms_over_3.6_angstrom_from_the_semiconductors": 32, "structure_from_the_learned_potential": {"lattice_angstrom": [[8.015, 0.0, 0.0], [0.0, 8.015, 0.0], [-3.363, -0.671, 41.273]], "species": ["Sn", "Sn", "Hf", "Hf", "Sn", "Sn", "Hf", "Hf", "Sn", "Sn", "Hf", "Hf", "Se", "Se", "Se", "Se", "Zn", "Zn", "Zn", "Zn", "Se", "Se", "Se", "Se", "Zn", "Zn", "Zn", "Zn", "Se", "Se", "Se", "Se", "Zn", "Zn", "Zn", "Zn", "Se", "Se", "Se", "Se", "Zn", "Zn", "Zn", "Zn", "Se", "Se", "Se", "Se", "Zn", "Zn", "Zn", "Zn", "Se", "Se", "Se", "Se", "Zn", "Zn", "Zn", "Zn", "Se", "Se", "Se", "Se", "Zn", "Zn", "Zn", "Zn", "Se", "Se", "Se", "Se", "Zn", "Zn", "Zn", "Zn", "Se", "Se", "Se", "Se", "Hf", "Hf", "Sn", "Sn", "Hf", "Hf", "Sn", "Sn", "Hf", "Hf", "Sn", "Sn", "Sn", "Sn", "Hf", "Hf", "Hf", "Hf", "Sn", "Sn", "Sn", "Sn", "Hf", "Hf", "Hf", "Hf", "Sn", "Sn", "Sn", "Sn", "Hf", "Hf", "Hf", "Hf", "Sn", "Sn"], "cartesian_positions_angstrom": [[3.338, 4.752, -16.013], [7.345, 0.745, -16.013], [0.435, 6.009, -15.915], [4.442, 2.002, -15.915], [6.037, 5.667, -14.307], [2.03, 1.659, -14.307], [3.261, 6.924, -14.102], [7.268, 2.917, -14.102], [1.442, 4.699, -13.504], [5.448, 0.692, -13.503], [4.216, 3.713, -13.075], [0.209, 7.721, -13.075], [3.955, 5.92, -11.472], [7.962, 1.913, -11.472], [0.041, 5.948, -11.209], [4.048, 1.941, -11.209], [1.923, 2.035, -9.959], [5.93, 6.042, -9.959], [2.078, 6.016, -9.855], [6.085, 2.009, -9.855], [2.007, 0.034, -8.517], [6.014, 4.042, -8.517], [2.005, 3.992, -8.497], [6.013, 7.999, -8.497], [0.01, 8.001, -7.084], [4.017, 3.994, -7.084], [4.004, 0.014, -7.081], [8.012, 4.021, -7.08], [4.004, 6.011, -5.681], [4.01, 2.004, -5.662], [0.003, 6.011, -5.663], [-0.003, 2.004, -5.68], [6.011, 2.004, -4.25], [6.011, 6.011, -4.25], [2.004, 2.004, -4.25], [2.004, 6.011, -4.25], [6.011, 4.007, -2.834], [6.011, 8.014, -2.834], [2.004, 4.007, -2.834], [2.004, 8.014, -2.834], [0.0, 8.014, -1.417], [0.0, 4.007, -1.417], [4.007, 8.014, -1.417], [4.007, 4.007, -1.417], [0.0, 2.004, 0.0], [0.0, 6.011, 0.0], [4.007, 2.004, 0.0], [4.007, 6.011, 0.0], [2.004, 6.011, 1.417], [2.004, 2.004, 1.417], [6.011, 6.011, 1.417], [6.011, 2.004, 1.417], [2.004, 8.014, 2.834], [2.004, 4.007, 2.834], [6.011, 8.014, 2.834], [6.011, 4.007, 2.834], [4.007, 4.007, 4.25], [4.007, 8.014, 4.25], [0.0, 4.007, 4.25], [0.0, 0.0, 4.25], [4.001, 6.007, 5.68], [4.003, 2.007, 5.662], [-0.004, 6.014, 5.663], [-0.006, 2.0, 5.681], [6.018, 6.004, 7.08], [2.011, 1.997, 7.08], [5.992, 2.01, 7.084], [1.985, 6.018, 7.084], [1.978, 4.005, 8.498], [5.986, -0.002, 8.498], [6.037, 4.007, 8.517], [2.03, -0.0, 8.518], [4.002, 4.075, 9.852], [-0.006, 0.069, 9.853], [0.022, 3.924, 9.965], [4.029, 7.932, 9.965], [7.942, 6.049, 11.206], [3.934, 2.041, 11.206], [7.917, 1.943, 11.472], [3.91, 5.95, 11.472], [1.701, 6.226, 13.073], [5.708, 2.219, 13.073], [6.683, 7.456, 13.5], [2.675, 3.45, 13.501], [0.904, 1.254, 14.11], [4.911, 5.261, 14.11], [7.671, 4.039, 14.297], [3.663, 0.032, 14.297], [3.996, 2.445, 15.902], [8.003, 6.452, 15.902], [6.739, 1.339, 16.0], [2.732, 5.346, 16.0], [5.956, 4.565, 16.893], [1.948, 0.558, 16.892], [0.848, 3.302, 17.022], [4.855, 7.31, 17.023], [5.966, 2.214, 18.672], [1.958, 6.222, 18.672], [3.232, 3.374, 18.741], [7.239, 7.381, 18.741], [3.981, 0.095, 19.727], [7.988, 4.102, 19.727], [5.141, 5.374, 19.815], [1.134, 1.367, 19.815], [4.019, 2.484, 21.452], [8.027, 6.491, 21.452], [2.746, 5.322, 21.531], [6.753, 1.315, 21.53], [6.037, 4.564, 22.521], [2.03, 0.557, 22.521], [0.866, 3.292, 22.594], [4.873, 7.299, 22.594], [5.962, 2.181, 24.242], [1.954, 6.189, 24.242], [3.218, 3.281, 24.375], [7.225, 7.289, 24.374]]}, "structure_relaxed_in_r2scan": {"lattice_angstrom": [[8.015, 0.0, 0.0], [0.0, 8.015, 0.0], [-3.345, -0.632, 41.321]], "species": ["Sn", "Sn", "Hf", "Hf", "Sn", "Sn", "Hf", "Hf", "Sn", "Sn", "Hf", "Hf", "Se", "Se", "Se", "Se", "Zn", "Zn", "Zn", "Zn", "Se", "Se", "Se", "Se", "Zn", "Zn", "Zn", "Zn", "Se", "Se", "Se", "Se", "Zn", "Zn", "Zn", "Zn", "Se", "Se", "Se", "Se", "Zn", "Zn", "Zn", "Zn", "Se", "Se", "Se", "Se", "Zn", "Zn", "Zn", "Zn", "Se", "Se", "Se", "Se", "Zn", "Zn", "Zn", "Zn", "Se", "Se", "Se", "Se", "Zn", "Zn", "Zn", "Zn", "Se", "Se", "Se", "Se", "Zn", "Zn", "Zn", "Zn", "Se", "Se", "Se", "Se", "Hf", "Hf", "Sn", "Sn", "Hf", "Hf", "Sn", "Sn", "Hf", "Hf", "Sn", "Sn", "Sn", "Sn", "Hf", "Hf", "Hf", "Hf", "Sn", "Sn", "Sn", "Sn", "Hf", "Hf", "Hf", "Hf", "Sn", "Sn", "Sn", "Sn", "Hf", "Hf", "Hf", "Hf", "Sn", "Sn"], "cartesian_positions_angstrom": [[3.306, 4.672, -16.009], [7.314, 0.665, -16.009], [0.461, 5.985, -15.895], [4.469, 1.978, -15.895], [6.089, 5.698, -14.265], [2.082, 1.69, -14.265], [3.284, 6.896, -14.196], [7.292, 2.889, -14.196], [1.449, 4.684, -13.485], [5.456, 0.677, -13.485], [4.231, 3.749, -13.098], [0.224, 7.756, -13.098], [3.941, 5.951, -11.482], [7.948, 1.944, -11.482], [0.029, 5.991, -11.197], [4.036, 1.983, -11.197], [1.91, 2.03, -9.972], [5.918, 6.037, -9.972], [2.068, 6.007, -9.866], [6.076, 1.999, -9.866], [2.007, 0.029, -8.506], [6.015, 4.036, -8.506], [1.997, 3.989, -8.484], [6.004, 7.996, -8.484], [0.008, 7.998, -7.088], [4.015, 3.991, -7.088], [3.999, 0.015, -7.078], [8.006, 4.022, -7.078], [4.004, 6.007, -5.673], [4.009, 2.005, -5.655], [0.002, 6.013, -5.655], [-0.004, 2.0, -5.674], [6.011, 2.004, -4.25], [6.011, 6.011, -4.25], [2.004, 2.004, -4.25], [2.004, 6.011, -4.25], [6.011, 4.007, -2.834], [6.011, 8.014, -2.834], [2.004, 4.007, -2.834], [2.004, 8.014, -2.834], [0.0, 8.014, -1.417], [0.0, 4.007, -1.417], [4.007, 8.014, -1.417], [4.007, 4.007, -1.417], [0.0, 2.004, 0.0], [0.0, 6.011, 0.0], [4.007, 2.004, 0.0], [4.007, 6.011, 0.0], [2.004, 6.011, 1.417], [2.004, 2.004, 1.417], [6.011, 6.011, 1.417], [6.011, 2.004, 1.417], [2.004, 8.014, 2.834], [2.004, 4.007, 2.834], [6.011, 8.014, 2.834], [6.011, 4.007, 2.834], [4.007, 4.007, 4.25], [4.007, 8.014, 4.25], [0.0, 4.007, 4.25], [0.0, 0.0, 4.25], [4.002, 6.007, 5.672], [4.007, 2.006, 5.654], [-0.0, 6.013, 5.654], [-0.005, 1.999, 5.672], [6.023, 6.0, 7.075], [2.016, 1.993, 7.075], [5.992, 2.009, 7.085], [1.985, 6.016, 7.085], [1.983, 3.998, 8.48], [5.99, -0.009, 8.48], [6.038, 4.008, 8.502], [2.031, 0.001, 8.502], [4.001, 4.068, 9.859], [-0.006, 0.061, 9.859], [0.025, 3.911, 9.966], [4.032, 7.918, 9.966], [7.992, 6.036, 11.189], [3.985, 2.029, 11.189], [7.958, 1.933, 11.474], [3.951, 5.94, 11.474], [1.746, 6.234, 13.085], [5.753, 2.227, 13.085], [6.686, 7.462, 13.476], [2.679, 3.455, 13.476], [0.89, 1.278, 14.18], [4.898, 5.286, 14.179], [7.704, 4.084, 14.251], [3.697, 0.077, 14.25], [3.994, 2.468, 15.876], [8.001, 6.475, 15.876], [6.687, 1.306, 15.995], [2.68, 5.313, 15.995], [5.993, 4.538, 16.894], [1.986, 0.531, 16.894], [0.836, 3.236, 17.031], [4.843, 7.244, 17.031], [6.004, 2.186, 18.694], [1.997, 6.193, 18.694], [3.245, 3.318, 18.727], [7.252, 7.326, 18.727], [3.988, 0.096, 19.729], [7.995, 4.104, 19.729], [5.135, 5.324, 19.816], [1.128, 1.317, 19.816], [3.98, 2.472, 21.48], [7.987, 6.479, 21.48], [2.76, 5.332, 21.572], [6.767, 1.325, 21.572], [5.975, 4.597, 22.572], [1.968, 0.59, 22.572], [0.836, 3.349, 22.61], [4.843, 7.356, 22.61], [5.9, 2.192, 24.267], [1.893, 6.199, 24.267], [3.196, 3.342, 24.404], [7.203, 7.349, 24.404]]}}], "notes_on_the_results": {"notes": ["in cells 1 and 2 the two interfaces together are rich in the semiconductor's anions, as the search could choose among a face's endings and add atoms; a real contact with fewer to draw on could have another barrier", "in 1 of its 2 cells the two crystals have mixed, so the interface isn't abrupt: the barrier there is that of the mixed layer found, and not of the contact's own crystal and face, and the interface energy includes the heat of that reaction, as far as this thin cell and short search let it go", "the search could add or remove atoms at the chemical potentials given, as if from a reservoir, and the interface energy includes what that gained; had the two crystals been their only source, with pure elements left over, the same cells would give 0.63 J/m², or less if those elements reacted in turn", "the calculated gap is 0.2 to 0.4 eV narrower than the measured one"]}, "run_times": ["structure search with the learned potential PET-MAD, 2 runs (110 to 116 atoms): 606 to 626 s each on 16 vCPUs (AMD EPYC).", "r²SCAN relaxation in our DFT code, 2 runs (110 to 116 atoms): 135 to 153 s each on 16 vCPUs (AMD EPYC).", "r²SCAN single point in our DFT code (110 atoms): 955 s on 16 vCPUs (AMD EPYC).", "r²SCAN single point in our DFT code (116 atoms): 669 s on 16 vCPUs (AMD EPYC)."]}